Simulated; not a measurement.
{"formula": "Rb2Yb2SbAs", "space_group": "P4mm", "property": "refractive index and optical absorption", "method": {"name": "r²SCAN+rVV10 by independent particles, moved to HSE06's gap, without excitons, local fields, phonons or spin–orbit coupling", "program": "dft", "known_error": "We have no test on compounds of ytterbium, and in our tests on 54 other crystals with direct gaps over 1.2 eV, it missed the refractive index measured below the gap by 3% on average."}, "notes": ["The onsets share the error of HSE06's gap. In our tests on two compounds of divalent ytterbium, HSE06's gap without spin–orbit coupling was 0.3 and 0.85 eV narrower than the measured one.", "HSE06 puts ytterbium's filled 4f levels too high, so a gap that starts from them is too narrow, and far too narrow with the coupling.", "The remaining notes are on the crystal's structure and ground state.", "r²SCAN binds trivalent Yb too weakly, by about 0.6 eV for each Yb atom beyond its usual error, and divalent YbCl₂ by 0.4, in our tests against measurement.", "r²SCAN puts ytterbium's filled 4f states too high, so the real gap may be much wider than r²SCAN's.", "With spin–orbit coupling a gap in r²SCAN+rVV10 is usually too narrow, so it needn't be nearer the real one than the gap without."], "caution": "Some of these results are doubtful; see the notes after them.", "values": {"refractive_index_at_long_wavelengths": 2.54, "electronic_permittivity": 6.47, "refractive_index_at_589_nm": 3.01, "refractive_index_at_589_nm_by_polarisation": {"across c": 3.11, "along c": 2.81}, "birefringence_at_long_wavelengths": 0.103, "birefringence_at_589_nm": 0.297, "abbe_number": null, "onset_of_direct_absorption_at_1_per_μm_eV": 1.68, "onset_above_band_gap_eV": 0.14, "onset_of_direct_absorption_at_10_per_μm_eV": 1.85, "direct_absorption_at_589_nm_per_μm": 14, "efficiency_of_an_ideal_solar_cell_0.5_μm_thick_by_direct_absorption_percent": 26.5}, "structure": {"cell": {"a": 5.141, "c": 8.29}, "sites": [["Rb", "1a", 0, 0, 0], ["Rb", "1b", 0.5, 0.5, 0.2603], ["Yb", "2c", 0.5, 0, 0.6464], ["Sb", "1a", 0, 0, 0.4351], ["As", "1b", 0.5, 0.5, 0.817]], "relaxed_in": "r²SCAN+rVV10", "starting_structure": "a calculated one from the Open Quantum Materials Database"}, "ground_state": {"method": "r²SCAN+rVV10", "program": "dft", "energy_above_hull_meV_per_atom": 64, "magnetic_order": "none"}, "notes_on_the_results": {"notes": ["The shift to HSE06's gap, of 1.44 eV, is probably set by d or f levels. It would then be false for the other transitions, and this spectrum far from the real one.", "Every transition is moved up by 1.44 eV, which makes the least direct gap 1.65 eV, as in HSE06. The band gap in HSE06 is 1.55 eV, and without phonons nothing is absorbed between the two.", "The transition across r²SCAN+rVV10's least direct gap, at M, is weak: its Kane energy 2|p|²/m is 0.05 eV, as a mean over polarisations (0.07 across c and 0.00 along c). That is summed over the 8 transitions within about 0.03 eV of the lowest. The first transition at that point whose mean Kane energy is 1 eV or more lies 1.93 eV higher.", "The polarisations' onsets lie close together: their spread, from where one reaches 1 per μm to where all do, is 0.06 eV.", "Up to 9 eV, the mean ε₂, smoothed by 0.1 eV, has peaks of 6.0 at 2.3 eV, 10 at 5.0 eV, 9.7 at 5.9 eV and 2.4 at 9.0 eV.", "Light of 589 nm lies above the direct gap, so the index there is the real part of a complex one, which we haven't tested and which can change fast with the wavelength. The mean index doesn't rise from 656 nm to 486, where it is 3.14 and 2.21, so it has no Abbe number.", "The mean indices, the absorption, its onsets and the efficiency are from n and k averaged over the three principal polarisations, whose permittivities are the eigenvalues of the complex tensor. The electronic permittivity is the mean of those eigenvalues in the static limit, and so needn't be the mean index squared. At 589 nm the three polarisations have indices of 2.81, 3.11 and 3.11, and coefficients 4πk/λ of 12, 15 and 15 per μm. Where the polarisations differ much, a real film or powder can be far from their mean, depending on its grains' size and orientation.", "Sunlight (AM1.5G) offers 27.4 mA/cm² above the band gap of 1.55 eV, of which a film 500 nm thick on a mirror, with no reflection at its front, absorbs 23.1 by direct transitions. With only the radiative loss of a perfect absorber with that gap, a film's efficiency would be 26.5%. That is as uncertain as the absorption near the edge.", "The shift exceeds the gap that it corrects, so the strength of the absorption near the edge is uncertain. If p, d or f levels of Sb form a band edge, spin–orbit coupling mixes them, which can brighten a weak or forbidden transition, though not one that parity forbids. r²SCAN+rVV10 misplaces the f levels of Yb, so the transitions from or to them are unreliable.", "Spin–orbit coupling, which is left out, narrows the least direct gap by 0.51 eV, and may move the onsets by as much. A solar cell's efficiency could be far from this one."]}, "run_times": {"this_property": ["HSE06 single point with band energies (6 atoms, 64 k-points, bands at 2 k-points): 1.9 min on 16 vCPUs (Intel Xeon).", "r²SCAN+rVV10 single point with independent-particle optics (6 atoms, 150 k-points, 75-point k-mesh for the optics, 96 bands, k·p interpolation between the k-points): 47 s on 4 vCPUs (Intel Xeon).", "r²SCAN+rVV10 single point with independent-particle optics (6 atoms, 150 k-points, 1 k-point for the optics, 19 empty bands): 68 s on 4 vCPUs (Intel Xeon).", "Together these used 37 vCPU-minutes."]}}